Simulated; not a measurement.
{"formula": "CdFe2AsO4", "space_group": "C2/c", "property": "refractive index and optical absorption", "method": {"name": "r²SCAN+U by independent particles, moved to HSE06's gap, without excitons, local fields, phonons or spin–orbit coupling", "program": "dft", "known_error": "We have no test on magnets, and in our tests on 54 other crystals with direct gaps over 1.2 eV, it missed the refractive index measured below the gap by 3% on average."}, "notes": ["HSE06 can hold up moments and open a false gap in a compound that is really a metal, as many with one d electron or a mixed valence are.", "The onsets share the error of HSE06's gap. In our tests on 44 magnetic insulators of 3d metals, HSE06 missed the measured gap, mostly an edge of absorption, by 0.7 eV on average, and was usually too wide.", "Coordinates of k are in the reciprocal axes of the conventional cell.", "The remaining notes are on the crystal's structure and ground state.", "In our tests on oxides, the gap in r²SCAN with a U missed measured ones by 0.5 eV on average, and was about as often too wide as too narrow.", "r²SCAN+U can choose the wrong magnetic order, or give one to a crystal that really has none."], "caution": "Some of these results are doubtful; see the notes after them.", "structure": {"cell": {"a": 8.469, "b": 8.846, "c": 6.251, "beta": 124.76}, "sites": [["Cd", "4c", 0.25, 0.25, 0], ["Fe", "4a", 0, 0, 0], ["Fe", "4d", 0.25, 0.25, 0.5], ["As", "4b", 0, 0.5, 0], ["O", "8f", 0.0269, 0.2574, 0.5239], ["O", "8f", 0.2056, 0.012, 0.3767]], "relaxed_in": "r²SCAN+U (U = 2.5 eV on Fe)", "starting_structure": "a calculated one from the Alexandria database"}, "values": {"refractive_index_at_long_wavelengths": 3.71, "electronic_permittivity": 16.4, "refractive_index_at_589_nm": 2.02, "refractive_index_at_589_nm_by_polarisation": {"at 4° from c": 0.41, "along b": 2.82, "nearly perpendicular to the bc plane": 2.82}, "birefringence_at_long_wavelengths": 3.409, "birefringence_at_589_nm": 2.407, "abbe_number": null, "onset_of_direct_absorption_at_1_per_μm_eV": 0.72, "onset_above_band_gap_eV": 0.0, "onset_of_direct_absorption_at_10_per_μm_eV": 0.93, "direct_absorption_at_589_nm_per_μm": 19, "efficiency_of_an_ideal_solar_cell_0.5_μm_thick_by_direct_absorption_percent": 24.3}, "ground_state": {"method": "r²SCAN+U", "program": "dft", "energy_above_hull_meV_per_atom": 351, "magnetic_order": "antiferromagnetic"}, "notes_on_the_results": {"notes": ["Every transition is moved up by 0.54 eV, which makes the least direct gap 0.72 eV, as in HSE06. That is also its band gap.", "The transition across r²SCAN+U's least direct gap, at the zone-boundary point k = (1, 0, −0.5), is allowed: its Kane energy 2|p|²/m is 1.51 eV, as a mean over polarisations.", "Some polarisation reaches 1 per μm at 0.72 eV, and at 2.01 eV all of them do, a spread of 1.29 eV. The first polarisation lies along c and the last along b, 90° apart.", "Up to 8 eV, the mean ε₂, smoothed by 0.1 eV, has peaks of 36 at 1.1 eV and 6.7 at 5.8 eV.", "Light of 589 nm lies above the direct gap, so the index there is the real part of a complex one, which we haven't tested and which can change fast with the wavelength. The mean index rises by 0.1207 from 656 to 486 nm, for an Abbe number of 8.4, which doesn't count, since the crystal absorbs at or near those wavelengths.", "The mean indices, the absorption, its onsets and the efficiency are from n and k averaged over the three principal polarisations, whose permittivities are the eigenvalues of the complex tensor. The electronic permittivity is the mean of those eigenvalues in the static limit, and so needn't be the mean index squared. At 589 nm the three polarisations have indices of 0.41, 2.82 and 2.82, and coefficients 4πk/λ of 54, 1.3 and 2.2 per μm. The onsets that are given for single polarisations are for linear ones, which needn't be these. Where the polarisations differ much, a real film or powder can be far from their mean, depending on its grains' size and orientation. For the first polarisation, ε₁ is negative, and a flat face would reflect 80% of the light, so the coefficient says how fast light dies away inside the crystal, and not how much of a beam is absorbed. Strong transitions at lower photon energies push at least one polarisation's ε₁ near or below zero there. Local fields and those transitions' lifetimes would move and weaken that resonance, so the values at this wavelength are only rough.", "Sunlight (AM1.5G) offers 59.5 mA/cm² above the band gap of 0.72 eV, of which a film 500 nm thick on a mirror, with no reflection at its front, absorbs 59.4. With only the radiative loss of a perfect absorber with that gap, a film's efficiency would be 24.3%. That is as uncertain as the absorption near the edge.", "The shift exceeds the gap that it corrects, so the strength of the absorption near the edge is uncertain. Where that absorption is strong, the index is uncertain too, even at long wavelengths. In a magnet one shift for all transitions is crude, and those within an ion's own shell, which colour many such crystals, are missing."]}, "run_times": {"this_property": ["HSE06 single point with band energies, 3 runs (16 atoms, 36 k-points, spin-polarised): from 91 s (bands at 3 k-points) to 2.6 min (bands at 5 k-points) on 16 vCPUs (Intel Xeon), summing to 5.8 min.", "PBEsol+U single point, 2 runs (16 atoms, 18 k-points, spin-polarised): 8 to 9 s each on 4 vCPUs (Intel Xeon).", "PBEsol+U search for the lowest filling of the orbitals (16 atoms, 18 k-points, spin-polarised, light settings): 38 s on 4 vCPUs (Intel Xeon).", "r²SCAN+U single point with independent-particle optics (16 atoms, 6×6×6 k-mesh, 155 bands, k·p interpolation between the k-points, spin-polarised): 3.2 min on 16 vCPUs (Intel Xeon).", "r²SCAN+U single point with independent-particle optics (16 atoms, 6×6×6 k-mesh, 1 k-point for the optics, 39 empty bands, spin-polarised): 3.4 min on 16 vCPUs (Intel Xeon).", "Together these used 3.4 vCPU-hours."]}}